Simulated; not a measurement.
{"step": "SiH4* → SiH3* + H*", "covered_by": "CH3*, 12 in the cell, or 7.8 a nm²", "face": "NbSi₂(10-12)", "about": "Part of a network of reactions for the thermal atomic layer deposition of NbSi2 on itself. The slab was cut from the crystal at rev-vdW-DF2's lattice (a = 4.810, c = 6.607 Å), and is 7.6 Å thick, with its lowest 52% of atoms held and Si outermost. In rev-vdW-DF2 it had the lowest surface energy, by only 1 to 3%, of 24 endings of 6 low-index faces that aren't polar, each in its smallest cell, at chemical potentials midway between those of the film's equilibria with its two neighbouring solids. In rev-vdW-DF2's tests of this slab with Cl, CO and an adatom, a finer k-mesh than the energies' moved an energy of adsorption by up to 0.006 eV (0.5%), a wider cell (where the site was the same) by 0.01 eV (1.0%), and more held layers by 0.03 eV (2.5%), where the percentages are of those energies' mean size.", "method": "Plane-wave PAW DFT in our DFT code. rev-vdW-DF2 made the structures and vibrations, from starts that learned potentials proposed, and r²SCAN+rVV10, optB88-vdW and RPBE are single points on those structures. optB88-vdW is close kin to rev-vdW-DF2, so their agreement shows little. RPBE has no dispersion, so it binds large fragments too weakly, to the slab and to each other. A star marks what is adsorbed. Energies are electronic, with no zero-point energy unless they say so. PET-MAD ran with D3 dispersion. The slab is Nb27Si60, with its lowest 45 atoms held, in a cell of 1.53 nm² by 25 Å, with a dipole correction. Its k-mesh is 2×2 shifted for structures and 3×3 shifted for energies, which are extrapolated from a Gaussian smearing of 0.2 eV. Each energy had a search for lower electronic states. rev-vdW-DF2's also tested for a magnet, and the other methods have spin only where it found one. In a bond or a structure the slab's atoms are marked (s) and the layer's (l), and z is from the slab's highest atom under the layer alone. Atoms count as bonded within 1.22 times the sum of their covalent radii plus 0.1 Å, and hollows of different stacking aren't told apart. Wavenumbers are with the slab held still, so by the reduced mass the stretch of a bond to one of its atoms is too low, by up to about half where that atom is much the lighter. The layer is held still too, so the stretch of a heavy atom's bond to one of its light atoms can be several times too low. The layer's copies are spectators, and whatever the equation names is added to them. Every structure has that same count, which stay whole on the slab but are arranged anew, and its energy is taken against the layer alone, as its own search arranged it, which needn't be the lowest way. What is added can squeeze the spectators into the rest of a small cell, which can cost more than on a wide face at this coverage. Only a metal atom that is added, bare or in a complex, may bond to spectators, and not if one of its ligands is their like. Any other bond to one counts as another species, and so as another step. Whether such a layer would form, or last at a process's temperature, isn't tested here. Each reactant and product is at its lowest found, in a cell of its own with the whole layer. But SiH4* was sought by landing the free molecule, so a lower form may lie behind a barrier. A path may pass through such a form, and the values still count from the given one.", "the_layer_alone_in_rev-vdW-DF2": {"copies_by_their_bonds": {"C to 1 Si": 6, "C to 1 Nb and 1 Si; H to 1 Nb": 5, "C to 1 Nb": 1}, "it_rebuilds_the_face": "It moves atoms of the slab by up to about 1.5 Å."}, "search": "The learned potential PET-MAD began 18 scans and 40 guesses with the bonds half made, tried tops in 64 further arrangements of the spectators, and refined the lowest. DFT tried 3 of its lowest paths, and a lower one may exist. Moves between sites, of the spectators too, are taken to be faster than the step.", "known_errors": ["Against 15 barriers of small molecules on Ru, Rh, Ir and NiAl, derived from measurements (three are those of functionals that match molecular beams, one of them RPBE), the mean absolute error was 0.41 eV (46% of the mean size) in rev-vdW-DF2, 0.50 (55%) in r²SCAN+rVV10, 0.35 (39%) in optB88-vdW and 0.16 (18%) in RPBE. On average rev-vdW-DF2 put the 7 from the gas 0.56 eV (77%) too low, the 5 splittings on the surface 0.29 eV (31%) too low and the 3 recombinations 0.28 eV (22%) too high. In rev-vdW-DF2, 29 differences between them of over 0.2 eV (0.87 on average) were 58% off, and 86% had the right sign. So rev-vdW-DF2 missed our pass mark (0.2 eV and 25%, with differences under 50% off and 85% right in sign). RPBE met it. Trends between faces are barely tested. No measured case had a halogen, a precursor or a large ligand, or was on Mo or a silicide.", "That check is of clean faces. Among spectators only two values were checked, water's binding among O on Ru and CO's barrier to burning among O on Rh (with 0.44 of a layer, against the measured 0.5), and the mean absolute error was 0.18 eV (20% of the mean size) in rev-vdW-DF2, 0.33 (37%) in r²SCAN+rVV10, 0.18 (21%) in optB88-vdW and 0.27 (30%) in RPBE. These are too few for a pass.", "A lower arrangement may exist. A fragment that is no step's reactant has seldom had such a start.", "Of 161 random states and tops on covered faces, a search twice as long from another seed found one lower by over 0.1 eV for 29 (18%), by 1.12 eV at most, and only a higher one for 25. It found one for 1 of the 2 that had none.", "In 14 random cases with no spin in the narrower cells, VASP's r²SCAN+rVV10 gave the saddles' heights over their two ends within 0.008 eV of this program's on average (1.0% of their mean size), and 0.04 eV at worst."], "outcome": "The top is a saddle that was converged on DFT's forces, with a negative curvature along its mode. DFT relaxations from its two sides gave the structures before and after it. Those could stop at 0.05 eV/Å, so either may be a shelf and no true minimum.", "top_above_the_reactants_eV": {"covered": {"rev-vdW-DF2": 0.05, "r²SCAN+rVV10": 0.04, "optB88-vdW": 0.02, "RPBE": 0.02, "range": "0.03 eV, of values near zero (0.03 eV without RPBE)"}, "clean": {"rev-vdW-DF2": 0.03, "r²SCAN+rVV10": 0.04, "optB88-vdW": 0.05, "RPBE": 0.04}}, "top_above_the_free_molecule_eV": {"covered": {"rev-vdW-DF2": -0.22, "r²SCAN+rVV10": -0.24, "optB88-vdW": -0.03, "RPBE": 0.64, "range": "0.88 eV, 312% of their mean size (0.21 eV without RPBE)", "signs": "differ, but only by RPBE's"}, "clean": {"rev-vdW-DF2": -0.82, "r²SCAN+rVV10": -0.87, "optB88-vdW": -0.64, "RPBE": -0.18}}, "top_above_the_products_eV": {"covered": {"rev-vdW-DF2": 0.68, "r²SCAN+rVV10": 0.73, "optB88-vdW": 0.7, "RPBE": 0.76, "range": "0.08 eV, 11% of their mean size (0.05 eV without RPBE)"}, "clean": {"rev-vdW-DF2": 0.54, "r²SCAN+rVV10": 0.65, "optB88-vdW": 0.64, "RPBE": 0.54}}, "reaction_energy_eV": {"covered": {"rev-vdW-DF2": -0.63, "r²SCAN+rVV10": -0.69, "optB88-vdW": -0.68, "RPBE": -0.74, "range": "0.11 eV, 16% of their mean size (0.06 eV without RPBE)", "signs": "agree"}, "clean": {"rev-vdW-DF2": -0.51, "r²SCAN+rVV10": -0.61, "optB88-vdW": -0.59, "RPBE": -0.5}}, "rise_of_the_top_from_the_clean_face_eV": {"rev-vdW-DF2": 0.6, "r²SCAN+rVV10": 0.63, "optB88-vdW": 0.6, "RPBE": 0.82, "range": "0.22 eV, 33% of their mean size (0.03 eV without RPBE)", "signs": "agree"}, "rates": {"about": "By transition-state theory, at kT/h over the highest in free energy of the top and the two sides, with no tunnelling, diffusion or count of equivalent paths. Where two fragments meet, a constant is per site, and is to be multiplied by both coverages. The adsorbate's atoms vibrate harmonically on a rigid slab, with imaginary modes and those under 50 cm⁻¹ raised to that, which understates the entropy of what is loosely bound. They leave out the layer's own vibrations and the entropy of its arrangements.", "°C": [200, 300, 400], "forward": {"rev-vdW-DF2_zero_point_change_to_the_top_eV": -0.04, "rev-vdW-DF2_prefactor_over_the_top_at_300_°C_per_s": "9.2e+12", "log10_rate_constant_per_s": {"rev-vdW-DF2": [12.8, 12.9, 12.9], "r²SCAN+rVV10": [12.9, 13.0, 13.0], "optB88-vdW": [13.0, 13.1, 13.1], "RPBE": [13.0, 13.1, 13.1], "range": [0.2, 0.2, 0.2], "range_without_RPBE": [0.2, 0.2, 0.2]}}, "backward": {"rev-vdW-DF2_zero_point_change_to_the_top_eV": -0.08, "rev-vdW-DF2_prefactor_over_the_top_at_300_°C_per_s": "1.4e+13", "log10_rate_constant_per_s": {"rev-vdW-DF2": [6.7, 7.9, 8.7], "r²SCAN+rVV10": [6.1, 7.4, 8.3], "optB88-vdW": [6.3, 7.6, 8.5], "RPBE": [5.7, 7.1, 8.1], "range": [1.0, 0.8, 0.6], "range_without_RPBE": [0.6, 0.5, 0.4]}}, "from_the_gas": {"about": "Of an ideal gas that is trapped at every collision, and then either leaves or takes this step, on 15 sites a nm². It assumes a free way to where the path begins, which may be a ready hole in the layer, so the real chance may be orders of magnitude lower.", "collisions_per_site_and_s_at_10_Pa": [14000.0, 13000.0, 12000.0], "log10_chance_per_collision_if_the_way_in_is_free": {"rev-vdW-DF2": [-0.9, -1.3, -1.5], "r²SCAN+rVV10": [-0.7, -1.1, -1.3], "optB88-vdW": [-3.0, -3.0, -2.9], "RPBE": [-10.2, -8.9, -7.9], "range": [9.5, 7.8, 6.6], "range_without_RPBE": [2.3, 1.9, 1.6]}}}, "in_rev-vdW-DF2": {"apart": {"SiH4*": "Si to 2 Nb and 1 Si; H to 1 Nb (×2)", "H*": "H to 1 Nb and 1 Si", "SiH3*": "Si to 2 Nb and 1 Si; H to 1 Nb"}, "along_the_path": {"before": {"eV_against_the_top_on_the_structures_mesh": -0.03, "parting_Si1–H4_Å": 1.79, "bonded": "Si to 2 Nb and 1 Si; H to 1 Nb (×2)"}, "top": {"eV_against_the_top_on_the_structures_mesh": 0.0, "parting_Si1–H4_Å": 2.11, "bonded": "Si to 2 Nb and 1 Si; H to 1 Nb (×2)"}, "after": {"eV_against_the_top_on_the_structures_mesh": -0.06, "parting_Si1–H4_Å": 2.66, "bonded": "Si to 2 Nb and 1 Si; H to 1 Nb; H to 1 Nb and 1 Si"}}, "at_the_top": {"bonds_to_the_slab_Å": {"Si1–Nb(s)": [2.57, 2.83], "Si1–Si(s)": [2.74], "H3–Nb(s)": [1.96], "H4–Nb(s)": [1.83]}, "own_bonds_Å": {"Si1–H2": 1.5, "Si1–H3": 1.67, "Si1–H5": 1.5}, "bader_charge_e": -0.65, "bader_charges_e": {"Si1": 1.61, "H2": -0.66, "H3": -0.6, "H4": -0.35, "H5": -0.65}, "work_function_eV": {"the_layer_alone": 3.68, "with_it": 3.75}, "wavenumbers_cm-1": "352i 166 198 297 436 485 520 693 737 974 1276 1330 1664 2065 2101", "to_the_nearest_spectators_Å": ["H2–H(l) 1.99", "H3–H(l) 2.26", "H4–C(l) 2.64"], "structure_Å": "Si1 0.00 0.00 0.47; H2 -1.22 -0.56 1.16; H3 -0.54 1.53 0.09; H4 1.54 -1.43 0.29; H5 0.76 0.49 1.67; Nb(s) -0.30 1.57 -1.86; Nb(s) 1.12 -1.24 -1.48; Si(s) 2.13 1.08 -0.88; H(l) -3.17 -0.23 1.38; H(l) -0.02 3.35 1.31; C(l) 3.35 -3.06 1.32"}}, "notes": ["In RPBE the reactant lies above the free molecule at this structure, so barriers and rates from that state mean little there."], "doubts": ["The barrier to getting through the layer from the gas has no estimate here, and may be what limits this step.", "Some of these results are doubtful; see the notes after them."], "notes_on_the_results": {"doubts": ["SiH4*, with the layer, moves an atom of the slab by about 1.55 Å, so it doesn't simply lie on the face as that was cut.", "In rev-vdW-DF2 1 of 2 starts of SiH4* on the clean face didn't stay as they were. The lowest of those became SiH3* + H*, 0.02 eV below the given state, which may be short-lived.", "H*, with the layer, moves an atom of the slab by about 1.4 Å, so it doesn't simply lie on the face as that was cut.", "SiH3*, with the layer, moves an atom of the slab by about 1.54 Å, so it doesn't simply lie on the face as that was cut.", "The top, with the layer, moves an atom of the slab by about 1.6 Å, so it doesn't simply lie on the face as that was cut."]}, "run_times": ["a search for a fragment's layers with the learned potential PET-MAD (167 atoms): 6,294 s on 16 vCPUs (AMD EPYC).", "anneals by molecular dynamics, and relaxations with a learned potential, and not DFT (135 atoms): 96 s on one shared H100.", "relaxations with a learned potential, and not DFT (135 atoms): 2 s on one shared H100.", "rev-vdW-DF2 relaxation of a slab in our DFT code, 5 runs (135 atoms): 147 to 368 s each on 16 vCPUs (AMD EPYC).", "rev-vdW-DF2 single point on a slab in our DFT code, with a search for lower electronic states, 3 runs (135 to 140 atoms): 59 to 621 s each on 16 vCPUs (AMD EPYC, Intel Xeon).", "a search for a fragment's poses with the learned potential PET-MAD (92 atoms): 183 s on 16 vCPUs (AMD EPYC).", "a search for a step's saddles with the learned potential PET-MAD, 2 runs (92 to 140 atoms): 335 to 1,693 s each on 16 vCPUs (AMD EPYC, Intel Xeon).", "a search for a fragment's poses among spectators with the learned potential PET-MAD (140 atoms): 2,532 s on 16 vCPUs (Intel Xeon).", "rev-vdW-DF2 search for a saddle and its ends in our DFT code, with the learned potential PET-MAD choosing the steps (140 atoms): 716 s on 16 vCPUs (AMD EPYC).", "r²SCAN+rVV10 single point on a slab in our DFT code, with a search for lower electronic states, 2 runs (135 to 140 atoms): 143 to 246 s each on 16 vCPUs (AMD EPYC).", "optB88-vdW single point on a slab in our DFT code, with a search for lower electronic states, 2 runs (135 to 140 atoms): 62 to 78 s each on 16 vCPUs (AMD EPYC).", "RPBE single point on a slab in our DFT code, with a search for lower electronic states, 2 runs (135 to 140 atoms): 60 to 64 s each on 16 vCPUs (AMD EPYC, Intel Xeon).", "rev-vdW-DF2 force constants of an adsorbate by finite differences in our DFT code (140 atoms): 1,105 s on 16 vCPUs (Intel Xeon)."]}